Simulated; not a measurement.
{"formula": "CdIn2GeAs4", "space_group": "I-42m", "property": "point defect", "of": {"defect": "Li on Cd's site"}, "method": {"name": "DD-RSH-CAM supercell at one k-point, with the atoms held where r²SCAN+rVV10 left them after a search in PBEsol, and corrected for its size", "program": "VASP 6.6.1, with our DFT code for the band gap and the permittivities, and pydefect 0.10.1 for the correction", "known_error": "Four deep acceptors' levels were 0.4 to 1.2 eV deeper than measured."}, "notes": ["Those differ slightly, which adds to the error of any difference between the runs, and can by itself fail a check.", "Only the nearest neighbours are listed, so longer bonds may be left out.", "A shallow level's depth isn't the hybrid's own, since the model takes its mass and permittivity from the study in r²SCAN."], "caution": "Some of these results are doubtful; see the notes after them.", "values": {"host_band_gap_eV": 0.54, "stable_charges": [0, -1], "transition_levels": [{"charges": "0/-1", "above_valence_band_eV": 0.02, "below_conduction_band_eV": 0.52, "kind": "shallow acceptor"}]}, "structure": {"cell": {"a": 6.024, "c": 11.69}, "sites": [["Cd", "2a", 0, 0, 0], ["In", "4d", 0, 0.5, 0.25], ["Ge", "2b", 0, 0, 0.5], ["As", "8i", 0.235, 0.235, 0.3811]], "relaxed_in": "r²SCAN+rVV10", "starting_structure": "a calculated one from the Alexandria database"}, "ground_state": {"method": "r²SCAN+rVV10", "program": "our DFT code", "energy_above_hull_meV_per_atom": 6, "magnetic_order": "none"}, "notes_on_the_results": {"notes": ["Charges from +1 to −1 were calculated, in a supercell of 48 atoms whose images lie 11.2 Å apart. There, at one mean-value k-point, away from Γ, VASP relaxed six defect structures with PBEsol, and then, with r²SCAN+rVV10, the best at each charge that the defect held. A relaxation stops, often at its first step in the second functional, once it is predicted to gain under 4 meV more in the first or 8 meV in the second, and that gain is counted. One that runs out of steps may have up to 50 meV left. The size correction (after Kumagai and Oba) uses a static permittivity of 15.4 to 15.5 by axis, from our DFT code's perturbation theory with r²SCAN. That functional gives this crystal a direct gap of only 0.16 eV, so the permittivity is a rough one, from a coarse k-mesh that avoids the points of high symmetry.", "VASP then ran DD-RSH-CAM on two of the defect's structures and on the perfect cell, with the atoms held. Those are the states that were stable in r²SCAN or might become so, and the hybrid hasn't tested any other charge. The valence-band top is the perfect cell's highest level, moved by r²SCAN's step from its k-point to the true top, and the gap of 0.5 eV is DD-RSH-CAM's by our DFT code. DD-RSH-CAM's share of exact exchange falls from 100% at short range to 7% at long range, which is the inverse of the crystal's electronic permittivity, and is half way between at 0.4 Å.", "As the Fermi level rises through the gap, the defect's charge goes from 0 to −1. (0/−1) is shallow: no deeper state of its hole was found, and a hydrogen-like model with a calculated band mass of 0.37 free-electron masses binds it by roughly 0.021 eV. No positive state was found to be stable in the gap.", "Counting from the valence-band top, the study from r²SCAN+rVV10's energies, in HSE06's gap of 0.5 eV, has (0/−1) shallow, about 0.021 eV from the valence-band top by a hydrogen-like model.", "At a charge of −1, it has 4 As at 2.53 Å, where Cd had 4 As at 2.65 Å.", "In DD-RSH-CAM some of the charge is in a band at a charge of 0, so that state is left out.", "These further numbers aren't settled. A state at a charge of 0 isn't counted, since some of the charge is in a band. If it is counted, then by DD-RSH-CAM's own states, at 0 and −1, (0/−1) lies 0.00 eV inside the valence band. The energy of so spread a hole depends on the cell. At its one k-point, the perfect crystal's highest filled level lies 0.28 eV below the valence-band top, and the hole gains up to 0.13 eV by exchange with itself.", "The remaining notes are on the crystal's structure and ground state.", "In r²SCAN+rVV10, a gap as narrow as this crystal's is often half the real one, or less."]}, "run_times": {"this_property": ["Our DFT code, r²SCAN DFPT permittivity and Born charges with their ground state (8 atoms, 200 k-points, 9×9×9 k-mesh for the density and further k-points of its own for the field's response): 52 s on 16 vCPUs (AMD EPYC).", "Our DFT code, RPA@r²SCAN dielectric matrix at one q-point with its ground state (8 atoms, 4 k-points, 885 empty bands, 150 eV screening cutoff): 27 s on 16 vCPUs (AMD EPYC).", "Our DFT code, DD-RSH-CAM single point (8 atoms, 75 k-points): 48 s on 16 vCPUs (AMD EPYC).", "Our DFT code, DD-RSH-CAM's screened stand-in single point with band energies (8 atoms, 75 k-points, bands at 3 k-points): 97 s on 16 vCPUs (AMD EPYC).", "Our DFT code, r²SCAN single point, 2 runs (8 atoms): 11 s (75 k-points) and 14 s (200 k-points) on 4 vCPUs (AMD EPYC).", "Our DFT code, r²SCAN single point with band energies, 5 runs (8 atoms, 5×5×5 k-mesh): from 8 s (bands at 4 k-points) to 22 s (bands at 70 k-points) on 4 vCPUs (AMD EPYC), summing to 64 s.", "Our DFT code, HSE06 single point (8 atoms, 75 k-points): 41 s on 16 vCPUs (AMD EPYC).", "Our DFT code, HSE06 single point with band energies (8 atoms, 75 k-points, bands at 3 k-points): 69 s on 16 vCPUs (AMD EPYC).", "Our DFT code, r²SCAN DFPT permittivity and Born charges with their ground state (8 atoms, 75 k-points): 11 min on 4 vCPUs (AMD EPYC).", "Our DFT code, r²SCAN DFPT Γ-point phonons with their ground state (8 atoms, 75 k-points): 10 min on 16 vCPUs (AMD EPYC).", "pydefect, finite-size charge corrections, 6 runs: 2 s each on 4 vCPUs, summing to 12 s.", "Its runs, timed or not, include those on the perfect crystal, and the semilocal search for the defect's structures."]}}